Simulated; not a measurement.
{"formula": "Sr3Cr2O8", "space_group": "C2", "property": "band gap and magnetic moments under pressure", "method": {"name": "r²SCAN+U (U = 1 eV on Cr), from cells of slightly less and more volume with the shape and atoms relaxed, at 0 K", "program": "dft", "known_error": "In our tests of r²SCAN on nine mostly stiff crystals without moments, the gap's dE/d ln V was on average 1.0 eV from the measured one and its dE/dP 7 meV per GPa, though a soft crystal's error per GPa can be many times that, and those tests say nothing of a magnet's slopes."}, "notes": ["The remaining notes are on the crystal's structure and ground state.", "r²SCAN+U can choose the wrong magnetic order, or give one to a crystal that really has none.", "With a U, an order of the d orbitals can distort a crystal far more than it really does."], "caution": "Some of these results are doubtful; see the notes after them.", "values": {"gap_slope_with_pressure_meV_per_GPa": -4.8, "gap_slope_with_log_volume_eV": 0.42, "least_direct_gap_slope_with_log_volume_eV": 0.21, "log_moment_slope_with_log_volume": 0.16, "hydrostatic_bulk_modulus_GPa": 87.9}, "structure": {"cell": {"a": 9.631, "b": 5.56, "c": 7.441, "beta": 115.4}, "sites": [["Sr", "2a", 0, 0, 0], ["Sr", "4c", 0.203, 0.0361, 0.6096], ["Cr", "4c", 0.0943, 0.5353, 0.7832], ["O", "4c", 0.013, 0.2819, 0.2976], ["O", "4c", 0.0217, 0.7782, 0.3134], ["O", "4c", 0.175, 0.5795, 0.0303], ["O", "4c", 0.2312, 0.5323, 0.6956]], "relaxed_in": "r²SCAN+U (U = 1 eV on Cr)", "starting_structure": "a measured one from the Crystallography Open Database"}, "ground_state": {"method": "r²SCAN+U", "program": "dft", "energy_above_hull_meV_per_atom": 0, "band_gap_eV": 0.5, "magnetic_order": "ferromagnetic"}, "notes_on_the_results": {"notes": ["With 2% less and more volume (steps of 0.02 in ln V), and the shape and atoms relaxed, in the same magnetic order, the pressure changes by +1.84 and −1.67 GPa, which is a bulk modulus of 87.9 GPa. Each 1% of volume changes a by 0.44%, b by 0.39% and c by 0.21%, and the angles too.", "The r²SCAN+U gap changes by −8 meV when squeezed and by +9 meV when stretched, so dE/d ln V is 0.42 eV and dE/dP is −4.8 meV per GPa.", "The least direct gap changes by −4 meV when squeezed and by +4 meV when stretched, so its dE/d ln V is 0.21 eV and its dE/dP is −2.3 meV per GPa.", "The integral of the spin density's size, which is 0.19 μB per atom, changes by −0.33% when squeezed and by +0.33% when stretched, so d ln m/d ln V is 0.16. The net moment doesn't change.", "A slope of under 1 eV in the volume is within the method's error, so even its sign is unsure.", "The remaining notes are on the crystal's structure and ground state.", "The crystal's relaxation began in space group R-3m with 13 atoms in the primitive cell, and didn't keep that symmetry.", "In our tests on oxides of tetravalent or pentavalent Cr, so narrow a gap in r²SCAN with a U was typically a quarter of HSE06's. So it may be several times too narrow, though the only one that we could set against measurement was too wide."]}, "run_times": {"this_property": ["r²SCAN+U relaxation in a fixed cell, 7 runs (13 atoms, 240 k-points, spin-polarised): from 39 s (3 steps) to 80 s (6 steps) on 16 vCPUs (AMD EPYC), summing to 7.0 min.", "r²SCAN+U single point with band energies, 3 runs (13 atoms, 240 k-points, spin-polarised): from 25 s (bands at 63 k-points) to 29 s (bands at 62 k-points) on 16 vCPUs (AMD EPYC), summing to 81 s.", "Together these used 2.2 vCPU-hours."]}}